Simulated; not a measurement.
{"material": "amorphous Si₀.₉Zn₀.₁O₁.₉ on InGaP₂", "family": "amorphous insulators on silicon, germanium and other cubic channels", "design": {"channel": "InGaP2", "host": "Si", "guest": "Zn", "share": 0.1, "nitrogen": 0}, "what": "one cell of amorphous Si₀.₉Zn₀.₁O₁.₉", "formula": "Zn4O76Si36", "method": "Quenched from the melt with the learned potential PET-MAD, which also gave the vibrations, and relaxed with its cell in r²SCAN (our DFT code). The gap with vibrations is from one snapshot, so its difference from the gap at rest is noisy. A gap is at Γ. It passes over one filled level for every 20 anions, and up to as many empty ones that are spread over fewer than ten atoms. The optical permittivity is from r²SCAN in VASP.", "check_against_measurements": {"summary": "This method failed its check, against internal photoemission from one group on 12 channels and photoemission from seven groups on silicon. Between channels, a change in the insulator's conduction edge over the channel's valence edge was 0.68 eV off (root mean square), where 0.5 was allowed and predicting no change gives 0.70. A change of insulator was 0.69 eV off for electrons, against 0.64, and 0.87 for holes, against 0.92. Without silica, both were about twice as far off as predicting no change. Against internal photoemission, the conduction edges of insulators other than silica lay 0.5 eV too low on silicon, on average, and 0.5 eV too high on germanium. Barriers for holes were 0.7 eV too high on average, and Al₂O₃'s and HfO₂'s on silicon 0.9 to 2.3 eV too high. Nine of the alloy channels weren't compared, SiGe among them. The channel's gap, which the barrier for electrons subtracts, is unchecked, as are the density, the permittivity and the bonds.", "properties": {}}, "caveats": ["By our own rule, a cell is partly crystallised if its cations' strongest Bragg peak is over half a perfect crystal's. Glassy ones have 0.15 to 0.4 of it, and some lie between.", "The hybrid's gaps of these glasses can miss those of real films by about 2 eV either way. Silica's is 9.9 eV against a measured 8.9 (Afanas'ev and Stesmans, 2000)."], "quench_ps": 13.8, "partly_crystallised": false, "density_g_cm3": 2.364, "optical_permittivity_zz": 2.153, "gap_ev": {"r2scan": 5.031, "hse06": 6.274, "dielectric_dependent_pbe0": 9.294, "dielectric_dependent_pbe0_with_vibrations": 9.291}, "cations": {"Si": {"anions_around": 4.0, "median_bond_angstrom": 1.621}, "Zn": {"anions_around": 2.75, "median_bond_angstrom": 1.883}}, "largest_force_left_ev_angstrom": 0.047, "structure_from_learned_potential": {"lattice_angstrom": [[12.07, 0.0, 0.0], [0.0, 12.07, 0.0], [0.0, 0.0, 12.07]], "sites_fractional": [["O", 0.2757, 0.335, 0.1465], ["O", 0.2613, 0.2692, 0.9319], ["O", 0.5723, 0.5046, 0.9301], ["O", 0.0139, 0.7683, 0.2281], ["Si", 0.0575, 0.4699, 0.3751], ["O", 0.5285, 0.3011, 0.3562], ["O", 0.4377, 0.8347, 0.7359], ["Si", 0.9222, 0.0539, 0.3504], ["Si", 0.0776, 0.5437, 0.9765], ["Si", 0.5885, 0.8391, 0.4581], ["O", 0.0075, 0.9574, 0.8656], ["Si", 0.7121, 0.8546, 0.832], ["Si", 0.27, 0.9304, 0.2508], ["O", 0.3851, 0.6917, 0.8834], ["Si", 0.7301, 0.087, 0.9238], ["O", 0.8044, 0.5589, 0.2271], ["Si", 0.905, 0.2079, 0.7962], ["Si", 0.504, 0.5681, 0.2383], ["Si", 0.3056, 0.1477, 0.8956], ["Si", 0.6181, 0.7983, 0.2188], ["O", 0.7728, 0.4863, 0.8341], ["O", 0.2017, 0.0627, 0.9152], ["O", 0.8932, 0.355, 0.1583], ["O", 0.6398, 0.9567, 0.4997], ["Si", 0.9803, 0.5967, 0.574], ["Si", 0.8994, 0.4696, 0.7937], ["O", 0.5, 0.1689, 0.1773], ["O", 0.7517, 0.7833, 0.2296], ["O", 0.3761, 0.7541, 0.1145], ["O", 0.259, 0.2297, 0.3389], ["O", 0.1962, 0.7792, 0.7875], ["Si", 0.9583, 0.287, 0.2521], ["O", 0.9015, 0.1238, 0.6897], ["O", 0.1949, 0.6495, 0.1828], ["O", 0.9719, 0.8924, 0.0665], ["O", 0.1663, 0.9175, 0.1657], ["Si", 0.2575, 0.6705, 0.8475], ["Si", 0.4654, 0.8004, 0.8612], ["O", 0.6934, 0.4127, 0.4706], ["O", 0.3318, 0.9701, 0.6163], ["O", 0.636, 0.1137, 0.3405], ["O", 0.8226, 0.8403, 0.9125], ["O", 0.0505, 0.5064, 0.5027], ["O", 0.4258, 0.8901, 0.955], ["O", 0.2616, 0.145, 0.5389], ["Si", 0.0363, 0.8926, 0.1817], ["O", 0.703, 0.3676, 0.255], ["O", 0.8058, 0.9895, 0.3634], ["O", 0.0255, 0.5762, 0.3022], ["O", 0.7429, 0.6446, 0.9777], ["O", 0.5621, 0.5148, 0.345], ["O", 0.3733, 0.9616, 0.1687], ["Zn", 0.7916, 0.6813, 0.1139], ["Si", 0.9099, 0.9325, 0.9558], ["O", 0.5155, 0.3092, 0.0091], ["O", 0.936, 0.2771, 0.5481], ["Zn", 0.781, 0.6625, 0.3573], ["O", 0.1422, 0.052, 0.7084], ["O", 0.2889, 0.8076, 0.3043], ["O", 0.9191, 0.5343, 0.6765], ["O", 0.999, 0.9813, 0.2725], ["Si", 0.5216, 0.175, 0.3104], ["Si", 0.0631, 0.6481, 0.1977], ["O", 0.738, 0.4402, 0.049], ["Si", 0.2578, 0.3717, 0.0168], ["O", 0.9002, 0.1747, 0.2932], ["O", 0.0834, 0.2615, 0.2135], ["O", 0.0123, 0.6, 0.082], ["O", 0.0697, 0.6889, 0.616], ["O", 0.7862, 0.191, 0.8583], ["O", 0.767, 0.137, 0.5173], ["O", 0.4131, 0.1231, 0.9734], ["O", 0.1737, 0.4231, 0.3289], ["O", 0.6778, 0.7378, 0.4665], ["Si", 0.7848, 0.4351, 0.1733], ["Si", 0.6229, 0.3962, 0.3601], ["Si", 0.2657, 0.0785, 0.6581], ["Si", 0.4354, 0.8731, 0.0872], ["O", 0.3302, 0.1417, 0.7609], ["O", 0.1371, 0.4293, 0.0113], ["Si", 0.2009, 0.3129, 0.2552], ["Si", 0.092, 0.0579, 0.8355], ["O", 0.3821, 0.6079, 0.276], ["Si", 0.5147, 0.1805, 0.0433], ["O", 0.5777, 0.6715, 0.1986], ["Si", 0.7063, 0.5228, 0.9464], ["O", 0.9618, 0.3762, 0.3556], ["O", 0.4295, 0.1139, 0.3872], ["O", 0.1775, 0.6271, 0.9443], ["Si", 0.4885, 0.4396, 0.0124], ["Zn", 0.7763, 0.7342, 0.5936], ["O", 0.6856, 0.9889, 0.8426], ["Si", 0.31, 0.7047, 0.2206], ["O", 0.2788, 0.7632, 0.5862], ["O", 0.0182, 0.1693, 0.8583], ["O", 0.2426, 0.5964, 0.7321], ["O", 0.8358, 0.0386, 0.993], ["O", 0.5985, 0.7891, 0.8716], ["O", 0.9875, 0.5217, 0.8812], ["O", 0.5678, 0.8703, 0.1168], ["Si", 0.1905, 0.7079, 0.6699], ["O", 0.7443, 0.8183, 0.7105], ["O", 0.6313, 0.1268, 0.0046], ["O", 0.5018, 0.4805, 0.1391], ["Si", 0.7075, 0.0501, 0.4328], ["Si", 0.298, 0.1245, 0.4102], ["Si", 0.8974, 0.1516, 0.5593], ["O", 0.5601, 0.8504, 0.3274], ["O", 0.2456, 0.0141, 0.3519], ["O", 0.9188, 0.3391, 0.7743], ["Zn", 0.8268, 0.359, 0.4953], ["O", 0.8806, 0.6536, 0.502], ["O", 0.3577, 0.4557, 0.9819], ["O", 0.4745, 0.8217, 0.5245], ["O", 0.9702, 0.0723, 0.4756], ["Si", 0.3811, 0.8468, 0.616]]}, "structure_after_r2scan": {"lattice_angstrom": [[11.868, -0.157, 0.293], [-0.157, 12.415, -0.495], [0.293, -0.495, 11.892]], "sites_fractional": [["O", 0.2797, 0.3227, 0.1478], ["O", 0.2575, 0.2605, 0.9312], ["O", 0.5761, 0.4978, 0.9379], ["O", 0.0113, 0.7731, 0.2362], ["Si", 0.0553, 0.4787, 0.3753], ["O", 0.5163, 0.3224, 0.3595], ["O", 0.4285, 0.8434, 0.7347], ["Si", 0.907, 0.0697, 0.3298], ["Si", 0.0863, 0.533, 0.9866], ["Si", 0.5918, 0.8428, 0.4491], ["O", 0.0137, 0.9449, 0.8697], ["Si", 0.7119, 0.8585, 0.8176], ["Si", 0.2632, 0.9354, 0.2457], ["O", 0.3933, 0.687, 0.8697], ["Si", 0.7387, 0.0798, 0.9349], ["O", 0.8134, 0.564, 0.2213], ["Si", 0.9201, 0.196, 0.7986], ["Si", 0.5049, 0.5775, 0.243], ["Si", 0.3097, 0.1426, 0.8956], ["Si", 0.6274, 0.7929, 0.2006], ["O", 0.7789, 0.4578, 0.8353], ["O", 0.2077, 0.0548, 0.9179], ["O", 0.8954, 0.359, 0.1531], ["O", 0.621, 0.9676, 0.4904], ["Si", 0.982, 0.5864, 0.593], ["Si", 0.9121, 0.4484, 0.8023], ["O", 0.4945, 0.1793, 0.1824], ["O", 0.762, 0.7832, 0.2077], ["O", 0.3818, 0.7533, 0.1168], ["O", 0.2373, 0.2404, 0.3538], ["O", 0.1962, 0.7684, 0.8089], ["Si", 0.9512, 0.2942, 0.2472], ["O", 0.9133, 0.1279, 0.6766], ["O", 0.1992, 0.6539, 0.1934], ["O", 0.9615, 0.863, 0.0597], ["O", 0.163, 0.9088, 0.1576], ["Si", 0.2623, 0.6609, 0.8452], ["Si", 0.4653, 0.7988, 0.8499], ["O", 0.6771, 0.4316, 0.4829], ["O", 0.3471, 0.9701, 0.5966], ["O", 0.6242, 0.138, 0.3543], ["O", 0.8197, 0.834, 0.8932], ["O", 0.0628, 0.5111, 0.5069], ["O", 0.4276, 0.8843, 0.9552], ["O", 0.2492, 0.1391, 0.5458], ["Si", 0.0286, 0.8861, 0.1747], ["O", 0.7033, 0.3817, 0.2616], ["O", 0.7872, 0.0076, 0.3473], ["O", 0.0257, 0.5853, 0.3144], ["O", 0.7579, 0.6326, 0.9721], ["O", 0.5654, 0.5341, 0.3488], ["O", 0.3771, 0.9604, 0.1689], ["Zn", 0.8323, 0.6766, 0.099], ["Si", 0.9078, 0.9176, 0.9548], ["O", 0.5244, 0.3075, 0.0136], ["O", 0.9115, 0.2919, 0.5542], ["Zn", 0.7557, 0.6671, 0.3326], ["O", 0.1515, 0.0246, 0.7078], ["O", 0.2826, 0.825, 0.3078], ["O", 0.9372, 0.5101, 0.6898], ["O", 0.9841, 0.9908, 0.2486], ["Si", 0.513, 0.1946, 0.3169], ["Si", 0.065, 0.6544, 0.2118], ["O", 0.7378, 0.438, 0.0508], ["Si", 0.2583, 0.3626, 0.0227], ["O", 0.885, 0.185, 0.2782], ["O", 0.0788, 0.2608, 0.2103], ["O", 0.0169, 0.603, 0.0913], ["O", 0.0612, 0.688, 0.6397], ["O", 0.8027, 0.1755, 0.8702], ["O", 0.7523, 0.1401, 0.5289], ["O", 0.417, 0.1264, 0.9719], ["O", 0.1716, 0.431, 0.3188], ["O", 0.6927, 0.7556, 0.4548], ["Si", 0.7877, 0.439, 0.1729], ["Si", 0.6149, 0.4153, 0.3672], ["Si", 0.2712, 0.0684, 0.6526], ["Si", 0.4415, 0.8681, 0.0861], ["O", 0.336, 0.1328, 0.758], ["O", 0.1398, 0.4258, 0.0288], ["Si", 0.1962, 0.3118, 0.2579], ["Si", 0.0997, 0.0417, 0.8377], ["O", 0.3881, 0.6329, 0.2892], ["Si", 0.5172, 0.1846, 0.0472], ["O", 0.587, 0.6656, 0.187], ["Si", 0.7128, 0.5124, 0.948], ["O", 0.9551, 0.3862, 0.3558], ["O", 0.4143, 0.1353, 0.3882], ["O", 0.1917, 0.6062, 0.9444], ["Si", 0.4911, 0.4326, 0.0193], ["Zn", 0.7843, 0.7336, 0.5871], ["O", 0.6849, 0.9861, 0.85], ["Si", 0.314, 0.716, 0.2291], ["O", 0.2692, 0.7704, 0.5923], ["O", 0.028, 0.1515, 0.8568], ["O", 0.2455, 0.5978, 0.7189], ["O", 0.8368, 0.024, 0.0021], ["O", 0.5999, 0.7848, 0.8495], ["O", 0.9927, 0.5066, 0.8964], ["O", 0.5762, 0.8613, 0.1055], ["Si", 0.1878, 0.7085, 0.6798], ["O", 0.7426, 0.8412, 0.6867], ["O", 0.6375, 0.1289, 0.0167], ["O", 0.4905, 0.4783, 0.1506], ["Si", 0.6905, 0.0635, 0.4324], ["Si", 0.2802, 0.1361, 0.4109], ["Si", 0.886, 0.1655, 0.5544], ["O", 0.5652, 0.8425, 0.317], ["O", 0.2292, 0.0293, 0.341], ["O", 0.9419, 0.3228, 0.7882], ["Zn", 0.8069, 0.3752, 0.5096], ["O", 0.8769, 0.6261, 0.5283], ["O", 0.3613, 0.4419, 0.9847], ["O", 0.4792, 0.8073, 0.5193], ["O", 0.9591, 0.0965, 0.4532], ["Si", 0.3814, 0.8475, 0.6106]]}, "run_times": ["r²SCAN and HSE06 on the channel's crystal in our DFT code (8 atoms): 85 s on 16 vCPUs (Intel Xeon).", "melt, quench and vibrations of the glass with PET-MAD, 6 runs (116 atoms): 1,247 to 2,965 s each on 4 vCPUs (AMD EPYC, Intel Xeon).", "r²SCAN relaxation of the glass in our DFT code, 6 runs (116 atoms): 167 to 259 s each on 16 vCPUs (AMD EPYC, Intel Xeon).", "levels of the glass in our DFT code, once with HSE06 and twice with dielectric-dependent PBE0, 6 runs (116 atoms): 216 to 389 s each on 16 vCPUs (AMD EPYC, Intel Xeon).", "melt and quench of the insulator on the channel with PET-MAD, 10 runs (248 atoms): 866 to 2,378 s each on 16 vCPUs (AMD EPYC, Intel Xeon).", "r²SCAN relaxation of the stack in our DFT code, 10 runs (248 atoms): 156 to 440 s each on 16 vCPUs (AMD EPYC, Intel Xeon)."]}